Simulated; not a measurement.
{"formula": "CdZnSe2", "space_group": "R3m", "property": "barrier to an ion's migration", "of": {"ion": "Zn", "charge": 2, "mechanism": "interstitial", "path": "the easiest"}, "method": {"name": "HSE06 in a supercell, on paths from nudged elastic bands in the learned potential PET-MAD", "program": "The DFT code, with UPET 0.3.1 and ASE 3.30 for the paths", "known_error": "In our tests on 21 barriers of charged defects in insulators, nearly all of them vacancies, HSE06 missed the measured one by 0.16 eV on average and was too low in 17, where r²SCAN missed by 0.13 eV."}, "notes": ["The barrier is the least energy, above the lowest form of one isolated interstitial, at which the hops that were found join into an endless path. The energy to make the interstitial, its binding to other defects, and zero-point motion are left out.", "The potential's own figures and the hops' lengths come from structures that the learned potential PET-MAD relaxed and DFT didn't. The potential was trained on r²SCAN, and has no notion of charge.", "HSE06 samples the supercell's whole zone with one special k-point.", "The search follows a limited number of forms and hops, and can miss a lower path.", "Fixed settings of the search for hops, unless a run says otherwise: BFGS relaxes the defect's forms to 0.015 eV/Å or for 150 steps, whichever comes first. Each hop is first relaxed halfway along, in up to 5 of the roomiest ways past the atoms in between. Only hops that may bear on a barrier, and a few more, get a band, by one of those ways. Another way gets one only if its middle lies below that band's top, so a lower way can be missed. A band starts with 5 to 9 images between its ends, and has springs of 1 eV/Å² and the improved tangent. FIRE moves it to 0.3 eV/Å or for 25 steps, and then, with its top image climbing and looser limits for the others, to 0.04 eV/Å or for 80 steps. A band that passes a resting place is split there. A top image that hasn't settled is then moved on its own, by BFGS. A hop is given up if its ends relax to other places, if over 0.12 eV/Å is left on its top image, or if an atom jumps over 2.2 Å between images. In a larger cell BFGS relaxes each form and saddle to 0.01 eV/Å or for 110 steps, with a saddle kept from moving along its unstable mode, or along its band if none is found. It counts as lost there if its fastest atom's distance to one of its 4 nearest neighbours changes by over 0.3 Å. Any band still running 120 minutes into the search is stopped, and so is any relaxation at 180 minutes.", "Fixed settings of the denser bands in PET-MAD: up to 12 hops that still have no saddle, and may decide the easiest path or the barrier that was asked for, get such bands from two starts, and keep the lower. Those have 7 to 35 images between their ends, whatever number the run has set, and springs of 5 eV/Å². FIRE moves them whole for up to 250 steps, and only then do their top images climb, by BFGS. They are given up 220 minutes into the search, and in this potential the search's other two limits on time are 180 minutes longer than usual.", "Fixed settings of DFT's correction of a hop: it takes up to 10 quasi-Newton steps, which start from the potential's force constants and move no atom over 0.2 Å. They end once the next is predicted to change the energy by under 0.02 eV, or 0.06 after the last that is allowed, and that change is added. A saddle whose first forces reach 0.15 eV/Å (rms) is also tested by a step off it, if any step is left. HSE06 takes its own such steps after the semilocal functional's, from that one's geometry and force constants wherever it has settled the cell.", "The remaining notes are on the crystal's structure and ground state.", "The gap in r²SCAN+rVV10 is typically 20 to 30% too narrow, by our tests."], "caution": "Some of these results are doubtful; see the notes after them.", "values": {"barrier_eV": 0.72, "path_crosses_the_crystal": "in the ab plane", "hops_calculated_in_DFT": [{"between": "form A and form C", "length_Å": 2.47, "saddle_above_the_lowest_form_eV": 0.72}], "energy_above_the_lowest_form_eV": {"form A": 0.0, "form C": 0.71}, "neighbours_of_the_moving_ion": {"at_the_limiting_saddle": "4 Se at 2.52 to 2.87 Å and 1 Cd at 2.78 Å", "nearest_other_atom_there": "Zn at 2.75 Å", "nearest_Se_there_had_they_not_moved": "2.58 to 3.05 Å"}, "by_the_learned_potential_alone": {"barrier_without_size_correction_eV": 0.72, "energies_along_the_limiting_hop_without_size_correction_eV": [0.0, 0.14, 0.38, 0.56, 0.67, 0.72, 0.68], "limiting_hop_bows_by_Å": 0.1}}, "structure": {"cell": {"a": 4.135, "c": 20.51}, "sites": [["Cd", "3a", 0, 0, 0], ["Zn", "3a", 0, 0, 0.4974], ["Se", "3a", 0, 0, 0.1282], ["Se", "3a", 0, 0, 0.6161]], "relaxed_in": "r²SCAN+rVV10", "starting_structure": "a calculated one from the Materials Project"}, "ground_state": {"method": "r²SCAN+rVV10", "program": "dft", "energy_above_hull_meV_per_atom": 27, "magnetic_order": "none"}, "notes_on_the_results": {"notes": ["The supercell has 64 atoms and repeats every 11.7 Å, with the crystal's lattice held. The interstitial is made by adding Zn²⁺, against a uniform background charge, so no polaron goes with it. The lattice is r²SCAN+rVV10's, and HSE06's own could give another barrier. Nothing is added to HSE06 for the dispersion forces that the ground state's method has. The potential has no notion of charge, so its own energies may be those of another charge.", "As the potential relaxes it in this supercell, without DFT, the interstitial can rest in several forms. Form A is at (0.00, 0.00, 0.25), with 4 Se at 2.45 to 2.50 Å, 3 Cd at 3.13 Å and 3 Zn at 3.11 Å. Form B, which is 0.39 eV higher, is at (0.67, 0.33, 0.08), with 4 Se at 2.54 Å, 3 Cd at 3.09 Å and 3 Zn at 3.08 Å. Form C, which is 0.68 eV higher, is at (0.67, 0.33, 0.22), with 6 Se at 2.66 to 3.03 Å, 1 Cd at 2.78 Å and 3 Zn at 2.75 Å. Form D, which is 0.77 eV higher, is at (0.33, 0.67, 0.02), with 3 Se at 2.70 to 2.74 Å, 3 Cd at 2.75 Å and 1 Zn at 2.59 Å.", "For the interstitial, DFT's energy is that of a structure which the potential relaxed and DFT didn't, since DFT's forces on it were already small.", "The barrier isn't corrected for the strain between the defect and its periodic copies, which is often worth 0.1 eV. The potential's correction, from a cell of 256 atoms (20.3 Å), wasn't applied, since not every form and saddle could be followed into that cell. With the larger cell's energies, the potential's own barrier would go from 0.72 to 0.82 eV. No elastic band was run there, and its forms and saddles were only relaxed again, so one of them may have turned into another.", "For comparison, r²SCAN+rVV10 by the DFT code puts the limiting saddle 0.71 eV above the same form of the interstitial, in the same supercell, where HSE06 has 0.72. r²SCAN+rVV10's forces were already small for the interstitial, which it left as the potential had relaxed it.", "On the interstitial as the potential had relaxed it, HSE06 found forces of 0.06 eV/Å (rms), for which the change from relaxing, under 0.02 eV, was only estimated. On the saddle as r²SCAN+rVV10 had relaxed it, HSE06 found forces of 0.08 eV/Å (rms), and took 1 step, which moved atoms by up to 0.05 Å.", "Of 9 candidate hops, the potential has a finished band for 8. The search dropped 1 of the 9 beforehand, for lying over about 5 eV halfway or for sliding to another resting place. With no correction for the cell's size, it has the limiting hop's top at 0.72 eV. The lowest hops that this calculation left to the potential are one from form A to form D, of 2.16 Å along c, with its top at 0.80 eV; one from form B to form C, of 2.82 Å along c, at 0.86 eV; one from form B to form C, in which 2 atoms move together, by 2.95 and 2.61 Å, at 0.91 eV by a path that bows 2.3 Å.", "In the supercell the potential has 0.72 eV for the saddle that limits its own easiest path, and on the same structures, with no atom moved, a second potential, PET-OMat, has 0.41 eV.", "The remaining notes are on the crystal's structure and ground state.", "Another structure of this formula, one built by analogy in space group I-42d, lies 23 meV per atom below the crystal."]}, "run_times": {"this_property": ["HSE06 single point, 5 runs: from 9 s (4 atoms, 49 k-points) to 1.7 min (65 atoms, 1 k-point, charged cell) on 16 vCPUs (AMD EPYC), summing to 6.3 min.", "r²SCAN+rVV10 single point, 7 runs: from 5 s (4 atoms, 49 k-points) to 53 s (65 atoms, 1 k-point, charged cell) on 4 vCPUs (AMD EPYC), summing to 4.4 min.", "The learned potential PET-MAD, relaxations and nudged elastic bands for an interstitial's hops, then single points of the smaller cell in PET-OMat (65 atoms, at least 8 paths, minima and saddles relaxed again with 257 atoms): 15 min on 16 vCPUs (AMD EPYC).", "The learned potential PET-MAD, finite-difference Hessian to precondition DFT's steps, 3 runs (65 atoms): 62 to 64 s each on 4 vCPUs (AMD EPYC), summing to 3.1 min.", "Together these used 6.2 vCPU-hours."]}}